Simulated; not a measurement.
{"formula": "Ag2AlBSe4", "space_group": "I-4", "property": "Seebeck coefficient against doping and temperature", "of": {"carriers": "holes"}, "method": {"name": "Boltzmann equation at a constant relaxation time, on HSE06's bands with spin–orbit coupling, as our own script fitted them to its levels and r²SCAN's", "program": "The DFT code and BoltzTraP2 26.3.1"}, "notes": ["BoltzTraP2 interpolated the bands from 356 k-points that symmetry leaves distinct, and misses further points near the edges by about 2 meV.", "Each mass is that of one parabolic band with as many holes and the same conductivity or Seebeck coefficient.", "The values without an axis are for grains of all orientations side by side.", "While one sign of carrier conducts, the coefficient depends on how the relaxation time changes with energy, and not on its length. The second set of values has scattering in proportion to the density of states, which in doped crystals missed measurements by more, nearly always falling short, and sometimes had the wrong sign.", "Doping only moves the Fermi level in the static crystal's bands, which is crude at 10²¹ per cm³. Phonon drag and polarons are left out, and whether the crystal can be so doped or so heated isn't calculated.", "The remaining notes are on the crystal's structure and ground state.", "r²SCAN puts Cu's and Ag's filled d levels too high, so such a compound's gap is typically 0.6 to 1.1 eV too narrow, and can close."], "caution": "Some of these results are doubtful; see the notes after them.", "values": {"net_doping_per_cm3": [1e+18, 1e+19, 1e+20, 1e+21], "seebeck_coefficient_microvolt_per_K": {"300 K": [620, 423, 241, 99], "600 K": [733, 535, 339, 157], "900 K": [777, 578, 381, 187]}, "seebeck_coefficient_with_scattering_by_density_of_states_microvolt_per_K": {"300 K": [498, 304, 133, 48], "600 K": [641, 444, 253, 109], "900 K": [718, 520, 325, 154]}, "seebeck_coefficient_by_axis_microvolt_per_K": {"a": {"300 K": [634, 437, 252, 104], "600 K": [740, 542, 346, 161], "900 K": [780, 582, 384, 189]}, "c": {"300 K": [583, 387, 209, 78], "600 K": [706, 508, 313, 141], "900 K": [761, 562, 365, 178]}}, "conductivity_over_relaxation_time_1e18_per_ohm_m_s": {"300 K": [0.033, 0.32, 3.1, 24], "600 K": [0.024, 0.24, 2.4, 21], "900 K": [0.02, 0.2, 2.0, 18]}, "conductivity_over_relaxation_time_by_axis_1e18_per_ohm_m_s": {"a": {"300 K": [0.035, 0.35, 3.5, 29], "600 K": [0.029, 0.29, 2.8, 25], "900 K": [0.024, 0.24, 2.4, 22]}, "c": {"300 K": [0.027, 0.27, 2.3, 14], "600 K": [0.015, 0.15, 1.5, 11], "900 K": [0.012, 0.12, 1.1, 9.8]}}, "fermi_level_below_the_valence_band_top_eV": {"300 K": [-0.11, -0.05, 0.02, 0.11], "600 K": [-0.3, -0.18, -0.06, 0.08], "900 K": [-0.51, -0.34, -0.15, 0.05]}, "conductivity_mass_in_electron_masses": {"300 K": [0.86, 0.87, 0.91, 1.2], "600 K": [1.2, 1.2, 1.2, 1.4], "900 K": [1.4, 1.4, 1.4, 1.6]}, "seebeck_mass_in_electron_masses": {"300 K": [2.7, 2.7, 2.9, 3.6], "600 K": [3.2, 3.2, 3.2, 3.3], "900 K": [3.0, 3.0, 3.0, 2.9]}, "highest_power_factor_over_relaxation_time_1e10_W_per_m_K2_s": {"300 K": 25, "600 K": 52, "900 K": 64}, "doping_at_that_power_factor_per_cm3": {"300 K": 5e+20, "600 K": 9e+20, "900 K": 1e+21}, "seebeck_coefficient_at_that_power_factor_microvolt_per_K": {"300 K": 133, "600 K": 166, "900 K": 187}, "gap_of_these_bands_eV": 2.35}, "structure": {"cell": {"a": 5.87, "c": 10.145}, "sites": [["Ag", "2a", 0, 0, 0], ["Ag", "2c", 0, 0.5, 0.25], ["Al", "2b", 0, 0, 0.5], ["B", "2d", 0, 0.5, 0.75], ["Se", "8g", 0.191, 0.2773, 0.635]], "relaxed_in": "r²SCAN", "starting_structure": "a calculated one from the Alexandria database"}, "ground_state": {"method": "r²SCAN", "program": "dft", "energy_above_hull_meV_per_atom": 37, "magnetic_order": "none"}, "notes_on_the_results": {"notes": ["The bands are r²SCAN's, corrected by a fit to HSE06's own levels at 36 k-points. Near the edges the fit misses a point that is left out of it by about 2 meV, on average.", "The bands have a gap of 2.35 eV, against a gap of 1.79 eV in r²SCAN with spin–orbit coupling.", "Within 0.3 eV of their top, the valence bands have maxima at Γ (one valley), at a point near k = (0.58, 0.03, 0) (4 valleys, in one spin–orbit branch, 0.01 eV lower), at a point near k = (0.58, 0.01, 0.01) (4 valleys, in one spin–orbit branch, 0.03 eV lower) and at Γ (one valley, 0.28 eV lower). Here k is in the reciprocal axes of the conventional cell. Valleys with a barrier of under 15 meV between them count as one. Where the coupling parts the spins, a valley that is named for a point may lie beside it.", "The highest power factor is sought among the dopings of 10¹⁷ to 10²¹ per cm³ that give the coefficient the carriers' own sign, and leave the Fermi level within 0.5 eV of the gap. At 900 K it is still rising at one of those limits."], "on_the_method": {"known_error": "In our only tests with gaps over 1 eV in r²SCAN, on three oxides and TiCoSb, whose gaps reach 2.2 eV, it fell short of all 14 measured coefficients, typically by a third."}}, "run_times": {"this_property": ["r²SCAN+SOC single point with band energies, 5 runs (8 atoms, 4×4×4 k-mesh): from 15 s (bands at 39 k-points) to 41 s (bands at 123 k-points) on 16 vCPUs (AMD EPYC), summing to 2.3 min.", "r²SCAN+SOC single point with band energies, 2 runs (8 atoms, 4×4×4 k-mesh): 23 s (bands at 3 k-points) and 24 s (bands at 6 k-points) on 4 vCPUs (AMD EPYC).", "Gaussian-process model of a hybrid's correction to the bands, 3 runs: 2 s each on 4 vCPUs (AMD EPYC), summing to 6 s.", "HSE06+SOC single point with band energies, 2 runs (8 atoms, 3×3×3 k-mesh, light settings): 2.3 min (bands at 12 k-points) and 2.9 min (bands at 18 k-points) on 16 vCPUs (AMD EPYC).", "BoltzTraP2, band interpolation and Boltzmann transport (8 atoms, 12 bands, 356 irreducible k-points): 20 s on 4 vCPUs (AMD EPYC).", "BoltzTraP2, band interpolation and search for valleys (8 atoms, 12 bands, 356 irreducible k-points): 15 s on 4 vCPUs (AMD EPYC).", "Together these used 2.1 vCPU-hours."]}}